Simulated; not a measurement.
{"formula": "LiHgPdF6", "space_group": "P4_2nm", "property": "relaxed structure and formation energy", "method": {"name": "r²SCAN", "program": "dft", "known_error": "On oxides and halides in our tests, it missed measured formation enthalpies by 0.07 eV per atom and volumes by 1% on average. Its competing phases and elements may have used any of our builds. Put on one zero, their energies agreed within 0.13 meV per atom in nine of ten, but about one magnetic run in fifty ended in another state."}, "notes": ["A learned potential took the relaxation's first steps, and DFT finished it. No distortion of lower symmetry was looked for, except any that an order of spins or orbitals brings, so the crystal may be unstable against one.", "The values with spin–orbit coupling rest on a further run, with no atom moved and the spins started along c. All the others leave it out.", "The hull is built from a list of measured and predicted phases of these elements, in the same method. Most of those were relaxed by a learned potential and then loosely by DFT, which in a few left the potential's cell as it was.", "In our tests the cohesive energies of 22 transition metals missed by 0.4 eV per atom on average, and a compound carries its elements' errors in proportion.", "A label such as F1 counts that element's sites, in the structure's order.", "The formation energy is relative to bcc Li, solid Hg, fcc Pd (ferromagnetic in r²SCAN, unlike the real metal; the moments lower that metal by about 10 meV per Pd atom) and F₂ molecules.", "Our list of phases has no other structure of this formula, so none was compared.", "r²SCAN can choose the wrong magnetic order, or give one to a crystal that really has none."], "caution": "Some of these results are doubtful; see the notes after them.", "structure": {"cell": {"a": 4.823, "c": 10.252}, "sites": [["Li", "2a", 0, 0, 0], ["Hg", "2a", 0, 0, 0.3434], ["Pd", "2a", 0, 0, 0.6701], ["F", "4c", 0.1808, 0.1808, 0.8367], ["F", "4c", 0.2088, 0.2088, 0.5228], ["F", "4c", 0.2171, 0.2171, 0.1638]], "relaxed_in": "r²SCAN", "before_relaxation": {"source": "a calculated one from the Alexandria database", "space_group": "P4_2nm", "cell": {"a": 4.925, "c": 10.396}, "sites": [["Li", "2a", 0, 0, 0], ["Hg", "2a", 0, 0, 0.3435], ["Pd", "2a", 0, 0, 0.6712], ["F", "4c", 0.1806, 0.1806, 0.8373], ["F", "4c", 0.207, 0.207, 0.5229], ["F", "4c", 0.2179, 0.2179, 0.1648]]}}, "values": {"formation_energy_eV_per_atom": -1.865, "energy_above_hull_meV_per_atom": 56, "cohesive_energy_eV_per_atom": 3.13, "band_gap_eV": 0.67, "gap_is_direct": false, "least_direct_gap_eV": 0.75, "density_g_per_cm3": 5.96, "volume_Å3_per_atom": 13.25, "magnetic_order": "ferromagnetic", "kind_of_order_is_decided_in_this_method": false, "net_moment_μB_per_formula_unit": 1.0, "formation_energy_with_spin_orbit_eV_per_atom": -1.861, "band_gap_with_spin_orbit_eV": 0.65, "dimensions_of_bonding": 3, "is_polar": true, "nearest_neighbours_Å": {"Pd–F": 1.93, "Li–F": 2.0, "Hg–F": 2.18}, "neighbours": {"Li": "6 F (2 at 2.00, 2 at 2.08 and 2 at 2.24 Å) [LiF₆ octahedron, uneven bonds, angles 73 to 102°]", "Hg": "6 F (2 at 2.18, 2 at 2.33 and 2 at 2.36 Å) [HgF₆ octahedron, angles 76 to 103°]", "Pd": "6 F (2 at 1.93, 2 at 2.08 and 2 at 2.11 Å) [PdF₆ octahedron, angles 72 to 101°]", "F1": "1 Li at 2.08 Å, 1 Pd at 2.11 Å and 1 Hg at 2.18 Å", "F2": "1 Li at 2.00 Å, 1 Pd at 2.08 Å and 1 Hg at 2.33 Å", "F3": "1 Pd at 1.93 Å, 1 Li at 2.24 Å and 1 Hg at 2.36 Å"}, "shortest_distances_of_other_pairs_Å": {"Hg–Pd": 3.35, "Li–Pd": 3.38, "Li–Hg": 3.52}, "lowest_mixture_of_other_formulas": [{"formula": "Li2PdF6", "space_group": "P4_2/mnm", "share_of_atoms": 0.5, "formation_energy_eV_per_atom": -2.296, "structure_is_from": "the Materials Project"}, {"formula": "HgF2", "space_group": "Fm-3m", "share_of_atoms": 0.333, "formation_energy_eV_per_atom": -1.614, "structure_is_from": "the Materials Project"}, {"formula": "PdF2", "space_group": "Pa-3", "share_of_atoms": 0.167, "formation_energy_eV_per_atom": -1.412, "structure_is_from": "the Materials Project"}], "energy_above_that_mixture_meV_per_atom": 56}, "notes_on_the_results": {"notes": ["Through its 6 F, Li shares edges with 1 Hg and 1 Pd, and corners with 4 Hg and 4 Pd. Through its 6 F, Hg shares edges with 1 Li and 1 Pd, and corners with 4 Li and 4 Pd. Through its 6 F, Pd shares edges with 1 Li and 1 Hg, and corners with 4 Li and 4 Hg.", "The PdF₂ in the mixture lies 2 meV per atom below its usual form, which is in space group P4_2/mnm (COD 2310524).", "The magnetic order is undecided, since the lowest states are too close to rank with confidence.", "The band gap is indirect, from X to A. Both edges of the gap belong to the majority spin. The least direct gap within one spin lies at A.", "Without a U, the gap in r²SCAN of a compound with moments on an open d shell can be several times too narrow."]}, "run_times": {"relaxation_and_ground_state": ["The learned potential PET-MAD, first guess at the structure, which DFT may not use (18 atoms): 14 s on 4 vCPUs (Intel Xeon).", "r²SCAN single point, 7 runs: from 13 s (18 atoms, 75 k-points, light settings) to 38 s (36 atoms, 32 k-points, spin-polarised, light settings) on 4 vCPUs (Intel Xeon), summing to 3.4 min.", "r²SCAN single point, 8 runs (spin-polarised): from 17 s (18 atoms, 192 k-points) to 59 s (36 atoms, 98 k-points) on 16 vCPUs (Intel Xeon), summing to 3.7 min.", "r²SCAN relaxation (18 atoms, 72 k-points, spin-polarised, 8 steps): 10 s on 16 vCPUs (AMD EPYC).", "r²SCAN single point with band energies, 2 runs (18 atoms, 196 k-points, spin-polarised): 18 s (bands at 14 k-points) and 32 s (bands at 81 k-points) on 16 vCPUs (Intel Xeon).", "r²SCAN single point with band energies (18 atoms, 75 k-points, bands at 15 k-points, spin-polarised): 50 s on 4 vCPUs (Intel Xeon).", "r²SCAN+SOC single point with band energies (18 atoms, 75 k-points, bands at 15 k-points): 20 s on 16 vCPUs (Intel Xeon).", "Together these used 98 vCPU-minutes."]}}